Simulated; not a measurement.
{"property": "core-level binding energies and their shifts (XPS)", "surface": "bare anatase TiO₂(101)", "species": "HBr (hydrogen bromide), after a reaction on the surface. It is split into Br (bonded to the surface's Ti) and H (bonded to the surface's O). Within the adsorbate 1 Br–H bond opened.", "structure_from": "r²SCAN+rVV10 in our DFT code relaxed it, after a search with a learned potential. That search was for the whole adsorbate and met this product on the way, so other products may lie lower, and the barrier to it wasn't calculated. In that functional it lies at -1.14 eV from the clean slab and the free adsorbate.", "series": ["Core levels of the products of the adsorption of the hydrides of Ge, As, Se and Br on bare anatase TiO₂(101), changing the element", "Core levels of the products of the adsorption of the hydrogen halides on bare anatase TiO₂(101), changing the halogen", "Core levels of the products of the adsorption of HBr on bare oxides, changing the oxide", "Core levels of the products of the adsorption of HBr on bare TiO₂ and SrTiO₃, changing the form and face"], "slab": "The slab was cut from the bulk crystal, with 4 corrugated layers, of which the lowest is held. Its back is bare and relaxed. Here its cell has 96 O, 48 Ti, Br and H in all, on 1.16 nm², which makes 0.86 of the added species per nm².", "definition": "A binding energy is the energy that takes one electron out of that atom's core shell, with the other electrons relaxed and the nuclei held, as in the main line of an X-ray photoelectron spectrum (XPS). It counts from the clean face's vacuum level, with the substrate's own lines held where they are on the clean face, as spectra are aligned in practice. A measured spectrum counts from the sample's Fermi level, and so lies several eV lower, so it's the distances between the lines here, the substrate's included, that compare with one. A shift is this line less the other, so that a positive one is a higher binding energy. Its initial-state part is the change in the depth of the shell's Kohn–Sham level without a hole, and its final-state part is the rest, which is negative where the hole is better screened. Satellites, multiplets and vibrations are left out.", "method": "Plane-wave PAW DFT in VASP 6.6.1, in r²SCAN, HSE06 and PBEsol, all on that one structure, with a cutoff of 450 eV, real-space projectors, Gaussian smearing of 0.05 eV, the Γ point, and the Coulomb kernel cut off across the vacuum. The PAW files are O, Ti_sv, Br_GW and H. Each energy is the difference of two self-consistent total energies, with and without the hole (ΔSCF). The hole is spherical and has no spin, and the rest of the core is frozen. The runs have no spin. The electron leaves the slab. Our own classical correction turns the thin slab, with a hole in every cell, into a thick solid with one hole. It treats the hole as a charge in a layered dielectric (after Komsa and Pasquarello, Phys. Rev. Lett. 110, 095505, 2013), whose permittivity is the slab's own answer to a field in r²SCAN. With a hole the bands' fillings are held, with few or no empty bands, so VASP's warnings of too few bands and of their order are expected. The energy is minimised until a step gains under 3 meV, or for at most 16 steps (twice, if those still gain over 30), in PBEsol from the ground state's orbitals, and then in each other functional from the last one's. That aims at the state which grows out of the ground state, though where the hole pulls an empty level down, electrons can drift into it. Charges are Bader's, from critic2, and count the hole's own. They're only a rough guide to a shift, since a hole makes its atom's basin swell, and the border between two atoms of one element moves easily. So a species' gain of Bader electrons overstates what the hole draws from the slab, most of all where its atom is bonded to the surface. A bond here is a distance within about 0.4 Å of the sum of two covalent radii.", "scale": "The calculation gives only differences, so each functional is made to match one measured line of each element, which no shift depends on: Br 3d5/2 at 77.36 eV in HBr gas (as given by Beach, 1985); Ti 2p3/2 at 453.8 eV from the Fermi level in titanium (as given by the X-Ray Data Booklet), with HSE06 made to match r²SCAN on TiCl4 gas instead; O 1s at 539.9 eV in H2O gas (as given by Ozaki et al., 2016). ", "known_errors": "Our lab check was on OH, water and small molecules on oxides, half of them on TiO₂. r²SCAN missed 14 measured shifts between two lines of one element in one sample by 0.30 eV on average, or 11% of their mean size (HSE06 by 0.31 eV and PBEsol by 0.29 eV), and by 1.1 at most, and had the right sign in 14 of the 14 of 0.2 eV or more. It missed 4 distances between lines of unlike elements by 0.34 eV on average, or 0.16% (HSE06 by 0.26 eV and PBEsol by 0.53 eV), and by 0.5 at most. That met our own marks. It had no case like this one, with such a species on this sort of substrate, so these values' errors may be larger. A transition metal's own line in a compound is less sure: r²SCAN missed 6 measured shifts of Ti, Cr, Fe and Co between gases by 0.45 eV on average, or 18% (HSE06 by 0.30 eV). The scale of Ti is set in a metallic crystal, and carries over to other materials less well. On such scales r²SCAN's binding energies of gases were off from measurements by -0.1 to +0.1 eV for Sn, -1.2 to -0.3 eV for Ti, -1.1 to -0.3 eV for Cr, +0.3 to +0.4 eV for Fe and +0.2 to +0.9 eV for Co (at most 0.3%), and no other element was tested. A distance between such a line and another element's has that error too, and shifts between like compounds should be surer. On the molecules by which we chose the PAW files, r²SCAN's shifts differed on average from those of all-electron PySCF, whose whole core relaxes, by 0.08 eV for Br (3%; 4 molecules; 0.01 eV in the final-state part alone), 0.09 eV for Ti (3%; 3 molecules; 0.10 eV in the final-state part alone) and 0.03 eV for O (2%; 8 molecules; 0.05 eV in the final-state part alone). In tests on a few insulators and semiconductors, a line moved by 0.03 eV on average and 0.16 at most with the holes twice as far apart, at the same coverage (21 holes, in PBEsol); by 0.03 eV on average and 0.10 at most with a thicker slab (9 holes, in PBEsol); by 0.01 eV on average and 0.08 at most with a finer k-mesh (15 holes, in PBEsol); by 0.03 eV on average and 0.13 at most with a cutoff of 600 eV and exact projectors (9 holes, in r²SCAN). Between our thin slabs of one compound, the distance of the substrate's own lines from each other varies by up to about 0.4 eV (0.7 in SrTiO₃). No shift of a surface species from a free molecule was checked against measurements, and such a one also has the error of the face's vacuum level. The lines are for this coverage, and include the field of the species in the other cells. In three PBEsol tests outside metals, a quarter of the coverage moved a line by 0.14 to 0.37 eV, or 14 to 27% of the species' change to the vacuum level. A line also depends on its structure: bonds 0.02 Å shorter moved one molecule's Hf 4f by 0.22 eV.", "substrate": {"about": "Its own lines are of a hole on one atom near the clean slab's middle, which is only 6 Å under its outermost atoms, moved by their initial-state shifts to the mean of that element's atoms there.", "binding_energy_eV": {"Ti 2p3/2": {"r²SCAN": 463.4, "HSE06": 463.7, "PBEsol": 462.98}, "O 1s": {"r²SCAN": 535.58, "HSE06": 535.64, "PBEsol": 535.67}}, "electronic_permittivity_in_the_slab's_middle_in_r²SCAN": 5.4, "change_of_the_vacuum_level_from_the_clean_face's_in_r²SCAN_eV": 0.31}, "lines": [{"line": "Br 3d5/2", "atom": "Br1", "which_is": "Br, bonded to Ti of the surface", "atoms_like_it_with_itself": 1, "bond_lengths_ang": {"surface Ti": [2.48]}, "hydrogen_bonds": ["accepted from O, 2.47 Å from the H"], "height_over_the_clean_face's_outermost_heavy_atom_ang": 1.7, "binding_energy_eV": {"r²SCAN": 73.58, "HSE06": 73.63, "PBEsol": 73.66}, "shifts": [{"from": "free HBr's Br bonded to H", "eV": {"r²SCAN": -3.78, "HSE06": -3.73, "PBEsol": -3.7}, "initial-state_part_in_r²SCAN_eV": -1.11, "final-state_part_in_r²SCAN_eV": -2.67}], "in_r²SCAN": {"bader_charge_without_and_with_the_hole_e": [-0.57, 0.1], "species'_gain_of_bader_electrons_with_the_hole": 0.33, "correction_for_the_hole's_images_already_included_eV": 3.39}}, {"line": "Ti 2p3/2", "atom": "Ti2", "which_is": "surface Ti bonded to 5 O, and to Br of the species", "atoms_like_it_with_itself": 1, "bond_lengths_ang": {"O": [1.81, 1.95, 2.01, 2.02, 2.11], "species Br": [2.48]}, "height_over_the_clean_face's_outermost_heavy_atom_ang": -0.5, "binding_energy_eV": {"r²SCAN": 463.29, "HSE06": 463.5, "PBEsol": 462.9}, "shifts": [{"from": "the substrate's own line", "eV": {"r²SCAN": -0.1, "HSE06": -0.19, "PBEsol": -0.08}, "initial-state_part_in_r²SCAN_eV": -0.13, "final-state_part_in_r²SCAN_eV": 0.03}], "in_r²SCAN": {"bader_charge_without_and_with_the_hole_e": [2.25, 2.02], "correction_for_the_hole's_images_already_included_eV": 3.16}}, {"line": "O 1s", "atom": "O3", "which_is": "surface O bonded to H and 2 Ti", "atoms_like_it_with_itself": 1, "bond_lengths_ang": {"H": [0.98], "Ti": [1.96, 2.05]}, "hydrogen_bonds": ["donated to Br, 2.47 Å from the H"], "height_over_the_clean_face's_outermost_heavy_atom_ang": 0.0, "binding_energy_eV": {"r²SCAN": 537.16, "HSE06": 537.24, "PBEsol": 537.12}, "shifts": [{"from": "the substrate's own line", "eV": {"r²SCAN": 1.58, "HSE06": 1.59, "PBEsol": 1.45}, "initial-state_part_in_r²SCAN_eV": 0.52, "final-state_part_in_r²SCAN_eV": 1.06}], "in_r²SCAN": {"bader_charge_without_and_with_the_hole_e": [-1.25, -0.8], "correction_for_the_hole's_images_already_included_eV": 3.14}}], "agreement_of_the_functionals": {"shifts_whose_sign_they_agree_on": 2, "shifts_whose_sign_they_disagree_on": 0, "other_shifts_within_0.1_eV_of_zero_in_one_or_more": 1, "their_mean_span": "0.11 eV, or 6% of the shifts' mean size"}, "clean_face's_top_atoms'_binding_energies_in_r²SCAN_eV": ["O bonded to 2 Ti, 0.0 Å deep: 535.58", "Ti bonded to 5 O, 0.9 Å deep: 463.26", "O bonded to 3 Ti, 0.6 Å deep: 535.92", "Ti bonded to 6 O, 1.4 Å deep: 463.46", "O bonded to 3 Ti, 1.4 Å deep: 535.66", "O bonded to 3 Ti, 2.4 Å deep: 536.18"], "structure": {"about": "In Å, with z along the outward normal. The atoms with lines are numbered, and the rest of the species and the slab's nearest atoms follow.", "cell_ang": [[11.325, 0.0, 0.0], [0.0, 10.247, 0.0], [0.0, 0.0, 25.0]], "atoms": ["Br1 0.00 0.00 0.00", "Ti2 0.17 1.07 -2.23", "O3 -1.66 -2.35 -1.69", "H -1.12 -1.98 -0.97", "O 0.15 2.78 -1.64", "O 2.06 0.63 -2.40", "Ti -1.73 -4.06 -2.65", "O -1.77 0.64 -2.50", "O 0.15 2.08 -3.99", "Ti -1.71 -1.10 -3.31", "O 0.15 -0.81 -3.19", "O -1.77 -3.05 -4.09", "O -3.63 -0.84 -3.15", "O 0.14 -4.48 -2.37", "Ti 0.17 3.84 -3.12", "O -3.61 -4.49 -2.36", "Ti 2.04 -1.21 -3.17", "O 2.03 -2.38 -1.75"]}, "run_times": ["the ground state of a slab in VASP, in PBEsol and then r²SCAN and then HSE06, with its answer to a field (146 atoms): 3,801 s on 16 vCPUs (AMD EPYC).", "a core hole of a slab in VASP, in PBEsol and then r²SCAN and then HSE06, 3 runs (146 atoms): 1,989 to 3,942 s each on 16 vCPUs (AMD EPYC, Intel Xeon)."]}